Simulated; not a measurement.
{"formula": "Rb2YGaBr6", "space_group": "P2_1/c", "property": "orbital make-up of the electronic states", "method": {"name": "r²SCAN+rVV10, with Löwdin's projections of the states", "program": "our DFT code", "known_error": "In our tests on 61 crystals, our DFT code and VASP agreed within 0.05 eV on a centre and 1 point on a share nine times in ten, but another choice of orbitals often changes a share by 10 to 60% of itself, and typically moves a centre by 0.1 eV, or by 0.3 for an early metal's d and 0.7 for a metal's p."}, "notes": ["Our DFT code projects the states on free atoms' orbitals, made orthogonal by Löwdin's method, and our own script averages over energy, so counts and shares are approximate.", "A shell's centre is the mean energy of the middle 80% of its filled states, over all its element's atoms, and its marks are the means around their 10% and 90% points. Its count includes its share of the bonds, so a formally empty shell has one too.", "Energies are from the valence-band top, and states are counted down to −17 eV. A shell may have gaps between its marks, so its centre is a mean and needn't be a level. Weight in a distant band can pull a mark far out, and the centre too.", "The shares of the highest filled and the lowest empty state are means over any states that are degenerate with them. Those within 0.3 eV can differ, since a flatter band nearby can outweigh that state.", "The rest of the states lies in shells that aren't named, such as most elements' outer s, or in no orbital, as between the atoms. Most metals' empty p shells aren't projected on, so their neighbours' counts and shares take in part of that weight.", "The d shell of Y is wide enough to take in part of the neighbours' states, so its weight in the filled states can be too high.", "These states are calculated without spin–orbit coupling, which would split Br 4p and Rb 4p.", "The remaining notes are on the crystal's structure and ground state.", "The gap of a halide in r²SCAN+rVV10 is typically 25 to 35% too narrow, by our tests."], "structure": {"cell": {"a": 7.561, "b": 8.279, "c": 13.341, "beta": 123.08}, "sites": [["Rb", "4e", 0.2849, 0.0862, 0.7488], ["Y", "2a", 0, 0, 0], ["Ga", "2d", 0.5, 0, 0.5], ["Br", "4e", 0.1406, 0.0209, 0.2407], ["Br", "4e", 0.2183, 0.7081, 0.0468], ["Br", "4e", 0.3522, 0.1765, 0.0456]], "relaxed_in": "r²SCAN+rVV10", "starting_structure": "a calculated one from the Alexandria database"}, "values": {"filled_shells": {"Rb 4p": {"electrons_per_atom": 6.0, "centre_eV": -9.96, "lower_mark_eV": -10.0, "upper_mark_eV": -9.9}, "Y 4d": {"electrons_per_atom": 1.7, "centre_eV": null, "lower_mark_eV": null, "upper_mark_eV": -1.7}, "Ga 4s": {"electrons_per_atom": 1.9, "centre_eV": -2.83, "lower_mark_eV": -4.8, "upper_mark_eV": -0.2}, "Ga 4p": {"electrons_per_atom": 0.9, "centre_eV": null, "lower_mark_eV": null, "upper_mark_eV": -1.9}, "Br 4p": {"electrons_per_atom": 5.5, "centre_eV": -2.08, "lower_mark_eV": -3.2, "upper_mark_eV": -1.3}}, "shares_within_0.3_eV_of_the_valence_band_top_percent": {"Br 4p": 55, "Ga 4s": 39, "Y 4d": 3, "the rest": 4}, "shares_within_0.3_eV_of_the_conduction_band_bottom_percent": {"Y 4d": 60, "Ga 4p": 25, "Br 4p": 5, "the rest": 10}, "shares_of_the_highest_filled_state_percent": {"Br 4p": 57, "Ga 4s": 40, "the rest": 2}, "shares_of_the_lowest_empty_state_percent": {"Y 4d": 62, "Ga 4p": 28, "Br 4p": 2, "the rest": 8}}, "ground_state": {"method": "r²SCAN+rVV10", "program": "our DFT code", "energy_above_hull_meV_per_atom": 50, "magnetic_order": "none"}, "notes_on_the_results": {"notes": ["Part of Y 4d lies far down, among the s bands, which pull its lower mark down to −13.6 eV, and can pull its centre too, which comes out at −3.64 eV, so neither is given as a value.", "Part of Ga 4p lies far down, among the s bands, which pull its lower mark down to −14.3 eV, and can pull its centre too, which comes out at −4.67 eV, so neither is given as a value.", "The highest energy at which Rb 4p holds most of the states is −9.87 eV, and the next band begins 4.90 eV above that."]}, "run_times": {"this_property": ["Our DFT code, r²SCAN+rVV10 single point with density of states (20 atoms, 36 k-points, 280-point k-mesh for the density of states): 76 s on 16 vCPUs (Intel Xeon)."]}}